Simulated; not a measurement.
{"film": "RhAl", "face": "RhAl(110)", "precursor": "Rh(acac)3", "co_reactants": ["AlH3(N(CH3)3)"], "abbreviations": {"Hacac": "acetylacetone (enol), C5H8O2", "acac": "acetylacetonate, C5H7O2"}, "about": "A calculated cycle of thermal atomic layer deposition (ALD), in growth on one face of the film itself, so it says nothing of nucleation on another material. Its values are calculated, and use a measurement only where they say so. The precursor and the process may never have been tried, and volatility wasn't calculated. * marks an adsorbed species, (g) a gas and (s) a solid. Formulas show which atoms are joined, and no multiple bonds.", "caveat": "In rev-vdW-DF2's tests of this slab with Cl, CO and an adatom, a finer k-mesh than the energies' moved an energy of adsorption by up to 0.04 eV (2.3%), a wider cell (where the site was the same) by 0.009 eV (0.5%), and more held layers by 0.06 eV (3.7%), where the percentages are of those energies' mean size.", "series": ["Thermal ALD on RhAl(110) with AlH3(N(CH3)3), in which the metal's precursor changes", "Thermal ALD on RhAl(110) from Rh(acac)3, in which the co-reactant changes", "Thermal ALD from Rh(acac)3 and AlH3(N(CH3)3), in which the film or its face changes"], "conditions": "Rh(acac)3 at 10 Pa for 2 s, then AlH3(N(CH3)3) at 100 Pa for 10 s, each followed by 5 s in vacuum.", "method": {"slab": "The slab was cut from the crystal at rev-vdW-DF2's lattice (a = 2.990 Å), and is 6.4 Å thick, with its lowest 50% of atoms held and Al and Rh outermost. In rev-vdW-DF2 it had the lowest surface energy of 8 endings of 5 low-index faces that aren't polar, each in its smallest cell, at chemical potentials midway between those of the film's equilibria with its two neighbouring solids.", "dft": "Plane-wave PAW DFT in our DFT code. Each adsorbed fragment and each step was calculated alone on a slab about 11 to 14 Å wide. Learned potentials proposed poses and paths, and rev-vdW-DF2 gave the structures and the adsorbates' harmonic vibrations. r²SCAN+rVV10, optB88-vdW and RPBE are single points on those. optB88-vdW is close kin to rev-vdW-DF2, so their agreement shows little. RPBE has no dispersion, and can leave a molecule unbound on those structures, which acts as a false barrier to its landing, so its kinetics means little for bulky precursors.", "network": "The steps were listed by rule: the loss of each ligand, the scissions of small fragments, chosen transfers of H and of ligands, and the ways to volatile products. A step outside that list may be faster. A metal complex or silane that any of our cycles doses is taken only in the pose in which it lands, even where a step makes it on the face. Some have a form that is lower by 0.2 to about 2 eV, so such a step can be far too slow. A larger ligand breaks down only by the one or two routes that a rough search with the learned potential PET-MAD found easiest, and takes H in one order. That choice matters: for one Ru precursor, adding other cycles' carbon fragments cut the growth 7 to 600 times, and the precursor's own deposition thousands of times. The co-reactant by itself runs on all this cycle's steps, which depend on the precursor's ligands, so its own deposit, and whether growth counts as self-limited, can differ greatly between cycles on one face.", "rates": "Harmonic transition-state theory, on the adsorbates' own modes less a saddle's lowest, with those under 50 cm⁻¹ raised to that, and ideal gases with their full entropy. There's no tunnelling, and equivalent paths count once. Diffusion and a molecule's landing in its adsorbed state are assumed to have no barrier. An atom joins or leaves a solid, with no barrier, as a bare adatom. On a flat face a lone one usually lies well above the solid, so the last ligand may leave more easily at a real step or island. A metal atom can also do so with one of the face's O, as at a kink, and in a further run with one halogen. Either can give etching, which may or may not be real. Where DFT's layers of a compound film's own elements, or of Al or Zn, gather into islands, atoms also pass straight between those and the solids, which can speed etching as well as growth, though a step's values are a lone adatom's. Other atoms first have to leave theirs.", "simulation": "Our own mean-field rate equations, with 15 sites a nm² and nothing fitted to measurements, ran from the clean face for up to 100 cycles. Residues can go on building up for thousands, so even a growth that isn't marked as still changing may later fall, or stop. By-products never return, one with a metal, Si or B but no C or H leaves no faster than its vapour pressure in that functional allows (where it isn't also a reactant, and the calculated solids and 100 Pa of O2 can make it up; RPBE's is often many powers of ten above the others', and can give false etching), and the face keeps its structure. In a cycle, residues stay on top and block the face, and a solid that their chemical potentials favour is only noted. The precursor was also run by itself, on the steps that all its cycles on this face share, and once more with its metal's carbides, nitrides, oxides and phosphides free to grow and one atomic layer of the film within reach. Any carbon of its own can also become graphite, with no barrier, in a third such run, and in no other. In those three its own O, and its N except on a nitride, are crowded as its other fragments are. No other solid has a surface of its own, so the model can miss the growth of an oxide that ends a real window. The cycles ended sooner only where they repeated exactly, or were very slow to integrate. Any others are marked as still changing if their deposit varied by over 5% plus 0.005 atoms a nm² in the last 30, unless they swing. A swing's mean can depend on the time steps. The metal and each calculated compound of the film's two elements can grow, with no barrier to nucleation or to mixing, though a bare metal atom reaches a compound only through its pure solid, and one atomic layer of the earlier film can react in each cycle, or in the whole of a reactant's run by itself. Many windows rest on that depth. Bare foreign adatoms that are under 1e-20 a site name no solid, unless the face also holds islands of them, or bare carbon chains.", "crowding": "A fragment's binding weakens as in DFT's layers of it, or of one with the same two or more atoms other than H, and steeply beyond the densest, which a small cell can make too sharp for a large ligand. Any other, and NH3, is raised by the layer's spreading pressure times its van der Waals footprint, and if it's volatile by at most its binding. Any attraction in DFT's layers is left out, unless single atoms gather into islands. A gas with a calculated vapour pressure counts as volatile above 1e-4 Pa, a sharp switch that can itself start or stop the growth. Only this cycle's own layers lend their curves, so another cycle on this face may crowd the same fragment differently. A molecule that may lie on top of the layer takes almost no room, so one that evaporates slowly can pile up past a layer. A metal complex's saddle is raised as its reactants are, and any other by the mean of its two sides. There are no hydrogen bonds between unlike species, so NH3 and H2O are hindered too much. In 5678 of our rev-vdW-DF2 calculations of a fragment or a saddle in a layer of another, made after this rule was chosen, the mean rise was 0.52 eV, and 0.80 eV by this rule, whose mean error was 0.50 eV (77% of the rises' mean size). 40% of those layers were of O, CO, Cl or F, and 75% on pure metals. A full layer can jam, since a step's products need their whole size in it, which can give a false lack of growth. Growth can be very sensitive to those sizes: making one residue 7% smaller cut one cycle's a hundredfold, and giving fragments that differ only in H their own sizes, in place of one, moved some onsets by over 200 K, in several functionals alike. The model also assumes that H crowds only H, that bare metal atoms crowd only each other, that a co-reactant's own O, N, halogen, Si, B, Al or Zn species crowd only each other (but for O beside a halide or oxide precursor), and that all the rest crowd each other. In DFT's layers those groups do crowd each other. The assumption stands in for a real layer's defects and for reactions on top of it, so the groups' amounts can add up to more than a real face holds. One further run has a single group. Where a layer was calculated in two cells, and its lone fragment binds more strongly in the wider one than in the narrower, that gain is left out, as is any smaller repulsion. Once off its Al, the alane's amine is crowded with the precursor's residues, on its own layer's curve, but is raised by at most its binding."}, "checks_against_measurements": ["This model missed our pass mark against published processes (70% of each outcome right, and temperatures within 50 K, better than guessing their median and 75% in order). So did an earlier version, whose cases guided its changes. It ran at its own doses, on flat faces, and is fitted to no case, but wasn't built blind to any. Growth counted, self-limited or not, at any temperature that the paper tried, unless one foreign solid stayed favoured. The figures are rev-vdW-DF2's. Its new cases are too few for a pass. Of 6 processes that grew the metal, it grew it in 3, but all of those are just old cases with one more dose. In 6 that grew an oxide or a nitride, it grew no metal, but nothing else either. For 7 precursors, its temperatures of decomposition were a mean 219 K from the published ones (42% of the absolute temperature; +162 K with its sign), or 120 K (23%; +40 K) if their carbon can become graphite, against 85 K for guessing their median. Many of the published ones are only upper bounds, and one is disputed. On the old cases, which are no test of the changes, it grew the metal in 19 of the 24 that did (RPBE in 4, and rev-vdW-DF2 in 2 if every adsorbate crowds every other), and wrongly in 3 of the 11 that didn't. It was off by 78 K (16%; +58 K) in 18 lowest reported temperatures of growth, against 47 K for guessing, and by 267 K (50%; +255 K) in 8 of decomposition, or 126 K (24%; +37 K) with graphite, against 86 K. Temperatures outside 50 to 650 °C count as those ends, and without graphite 9 of the 15 precursors didn't decompose below 650 °C. Most of the processes that grew the metal burn the ligands of Ru, Rh or Ir, and none confirms the model's growth from a chloride, or of a silicide or an aluminide.", "Against the tabulated enthalpies of 26 whole reactions of 12 precursors (halides, carbonyls and RuO₄), for each molecule of precursor, the mean absolute error was 1.57 eV (47% of the mean size) in rev-vdW-DF2, 1.59 (47%) in r²SCAN+rVV10, 1.94 (57%) in optB88-vdW and 1.76 (52%) in RPBE. Every one was too far uphill in every method, so the methods' spread doesn't show this error. VASP repeated three of them in all but RPBE, and was a further 0.05 to 0.36 eV uphill (2% to 13% of the error). In rev-vdW-DF2, 93 differences between them of over 0.3 eV (5.1 on average) were 15% off, and 95% had the right sign. So rev-vdW-DF2 missed our pass mark (0.5 eV and 15%). For 3 that burn two precursors' ligands, the mean absolute error was 5.53 eV (8.9% of the mean size) in rev-vdW-DF2, 4.46 (7.1%) in r²SCAN+rVV10, 5.67 (9.1%) in optB88-vdW and 4.88 (7.8%) in RPBE. So rev-vdW-DF2 missed our pass mark (the same).", "Against 15 barriers of small molecules on Ru, Rh, Ir and NiAl, derived from measurements (three are those of functionals that match molecular beams, one of them RPBE), the mean absolute error was 0.41 eV (46% of the mean size) in rev-vdW-DF2, 0.50 (55%) in r²SCAN+rVV10, 0.35 (39%) in optB88-vdW and 0.16 (18%) in RPBE. On average rev-vdW-DF2 put the 7 from the gas 0.56 eV (77%) too low, the 5 splittings on the surface 0.29 eV (31%) too low and the 3 recombinations 0.28 eV (22%) too high. In rev-vdW-DF2, 29 differences between them of over 0.2 eV (0.87 on average) were 58% off, and 86% had the right sign. So rev-vdW-DF2 missed our pass mark (0.2 eV and 25%, with differences under 50% off and 85% right in sign). RPBE met it. Trends between faces are barely tested. No measured case had a halogen, a precursor or a large ligand, or was on Mo or a silicide.", "Against 9 binding energies of H, O and small molecules on Ru, Rh and Ir, derived from measurements, the mean absolute error was 0.33 eV (29% of the mean size) in rev-vdW-DF2, 0.49 (43%) in r²SCAN+rVV10, 0.33 (29%) in optB88-vdW and 0.29 (25%) in RPBE. In rev-vdW-DF2, all of them were too strong. RPBE's error is mostly that of NH₃ and two alkanes, which it binds too weakly or not at all. In rev-vdW-DF2, 7 differences between them of over 0.2 eV (0.61 on average) were 25% off, and 100% had the right sign. So rev-vdW-DF2 missed our pass mark (0.2 eV and 25%, with differences under 50% off and 85% right in sign). Trends between faces are barely tested. No measured case had a halogen, a precursor or a large ligand, or was on Mo or a compound."], "this_network": {"fragments": 108, "steps": {"with a saddle": 162, "with an estimated top": 1}, "layers": 20}, "how_steps_are_given": "Each functional's list is the reaction energy and the barrier (electronic, in eV), and log10 of the rate constant per second at 200, 300 and 400 °C. All are for the bare face, and count from reactants that lie apart, so crowding changes them. A rate is the constant times each reactant's coverage, and a landing's is for one site at its dose's pressure. The bonds and the prefactor are rev-vdW-DF2's, and the prefactor goes with the electronic barrier at 300 °C. The lists of fastest steps rank only scissions, chosen transfers and desorption, and not additions or most other reverse steps, which may be faster.", "cycle": {"simulation": "rev-vdW-DF2's at 400 °C", "outcome": "the cycles deposit an excess of the co-reactant's metal, with solid C favoured; the co-reactant by itself, from the clean face, goes on depositing its own metal", "route": "A closed route for one unit of film, which doesn't run at any useful rate. It's pieced together from the commonest steps in any of that simulation's cycles, with a preference for taking up a co-reactant and for ordinary by-products.", "net": {"reaction": "Rh(acac)3(g) + AlH3(N(CH3)3)(g) → RhAl(s) + N(CH3)3(g) + 3 CH2CCHCCH(g) + 6 H2O(g)", "electronic energy, and free energy at 200, 300 and 400 °C with each gas at 1 bar, in eV": {"rev-vdW-DF2": [9.26, 2.25, 0.88, -0.47], "r²SCAN+rVV10": [10.09, 3.08, 1.72, 0.37], "optB88-vdW": [9.65, 2.64, 1.28, -0.07], "RPBE": [6.95, -0.05, -1.42, -2.77]}, "agreement": "The functionals disagree on the sign at 300 °C, where they differ by up to 3.14 eV, or 237% of its mean size.", "by_other_methods": {"about": "Enthalpy at 298 K, partly from measurement. The gases and the solid's free atoms are in each method, in Gaussians, with rev-vdW-DF2's vibrations. The atoms condense by their elements' measured enthalpies of sublimation (CRC Handbook, 2000), and a compound forms from its elements in rev-vdW-DF2. It has no spin–orbit coupling, whose lowering of a heavy atom would put deposition further downhill. No rate or simulation uses it. Against the tabulated enthalpies of 12 reductions of gaseous halides and oxides by H₂, the mean absolute error was 0.46 eV (20% of the mean size) in ωB97M-V, 0.55 (23%) in ωB97M(2) and 0.35 (15%) in CCSD(T). So ωB97M-V missed our pass mark (0.5 eV and 15%). On the 26 reactions by which the slabs' methods were checked, the mean absolute error was 0.72 eV (21% of the mean size) in ωB97M-V, 0.85 (25%) in ωB97M(2) and 0.32 (9.4%) in CCSD(T). On the 3 that burn ligands, the mean absolute error was 1.68 eV (2.7% of the mean size) in ωB97M-V, 1.68 (2.7%) in ωB97M(2) and 0.32 (2.1%) in CCSD(T) (on the 1 that gave a value). No scored case had Rh or Ir.", "enthalpy_at_25_°C_eV": {"ωB97M-V": 7.88, "ωB97M(2)": 8.43}}}, "doses": [{"dose": "Rh(acac)3", "sum": "Rh(acac)3(g) + 19 Al* → RhAl(s) + 18 AlH* + 3 CCCHCC* + 6 O*", "steps": [{"step": "Rh(acac)3(g) → Rh(acac)3*", "rev-vdW-DF2": [-1.55, 0.0, 3.6, 3.6, 3.5], "r²SCAN+rVV10": [-2.05, 0.0, 3.6, 3.6, 3.5], "optB88-vdW": [-1.6, 0.0, 3.6, 3.6, 3.5], "RPBE": [1.96, 1.96, -26.7, -23.0, -20.4]}, {"step": "Rh(acac)3* → Rh(acac)2* + acac*", "note": "Its top is the highest of several saddles.", "rev-vdW-DF2": [-2.33, 2.8, 4.8, 6.3], "r²SCAN+rVV10": [-2.16, 1.18, 2.0, 4.2, 5.8], "optB88-vdW": [-2.41, 0.96, 4.4, 6.2, 7.4], "RPBE": [-1.94, 0.56, 8.6, 9.7, 10.4], "bonds_at_the_saddle": "Rh–O 2.09 Å", "log10_prefactor": 14.6}, {"step": "Rh(acac)2* → Rh(CH3C(O)CC(CH3)O)(acac)* + H*", "rev-vdW-DF2": [0.03, 0.63, 8.0, 8.9, 9.5], "r²SCAN+rVV10": [-0.04, 0.64, 7.9, 8.8, 9.4], "optB88-vdW": [0.15, 0.77, 6.5, 7.6, 8.4], "RPBE": [-0.37, 2.8, 4.6, 5.8], "bonds_at_the_saddle": "C–H 1.79 Å", "log10_prefactor": 14.4}, {"step": "Rh(CH3C(O)CC(CH3)O)(acac)* → Rh(acac)* + CH3C(O)CC(CH3)O*", "rev-vdW-DF2": [-0.26, 0.54, 7.8, 8.8, 9.5], "r²SCAN+rVV10": [-0.27, 0.51, 8.1, 9.1, 9.8], "optB88-vdW": [-0.25, 0.55, 7.7, 8.8, 9.5], "RPBE": [0.06, 0.65, 6.6, 7.9, 8.7], "bonds_at_the_saddle": "Rh–C 2.87 Å", "log10_prefactor": 13.6}, {"step": "Rh(acac)* → Rh(CH3C(O)CC(CH3)O)* + H*", "rev-vdW-DF2": [0.01, 0.67, 7.3, 8.3, 9.0], "r²SCAN+rVV10": [0.05, 0.75, 6.5, 7.6, 8.4], "optB88-vdW": [0.12, 0.8, 6.0, 7.2, 8.1], "RPBE": [-0.03, 0.62, 7.8, 8.7, 9.4], "bonds_at_the_saddle": "C–H 1.61 Å", "log10_prefactor": 14.2}, {"step": "Rh(CH3C(O)CC(CH3)O)* → Rh* + CH3C(O)CC(CH3)O*", "rev-vdW-DF2": [0.08, 0.19, 10.5, 11.0, 11.3], "r²SCAN+rVV10": [0.07, 0.21, 10.3, 10.8, 11.1], "optB88-vdW": [0.04, 0.09, 11.6, 11.9, 12.1], "RPBE": [-0.11, 0.05, 12.0, 12.2, 12.4], "bonds_at_the_saddle": "Rh–C 2.74 Å", "log10_prefactor": 12.7}, {"step": "acac* → CH3C(O)CC(CH3)O* + H*", "rev-vdW-DF2": [-0.16, 0.47, 10.0, 10.7, 11.2], "r²SCAN+rVV10": [-0.21, 0.5, 9.7, 10.4, 11.0], "optB88-vdW": [-0.14, 0.45, 10.2, 10.9, 11.4], "RPBE": [-0.39, 0.05, 13.0, 13.1, 13.1], "bonds_at_the_saddle": "C–H 1.57 Å", "log10_prefactor": 14.9}, {"step": "CH3C(O)CC(CH3)O* → CH3CCC(CH3)O* + O*", "times": "3", "rev-vdW-DF2": [-0.23, 0.72, 5.1, 6.3, 7.2], "r²SCAN+rVV10": [-0.25, 0.76, 4.7, 6.1, 7.0], "optB88-vdW": [-0.29, 0.68, 5.6, 6.8, 7.6], "RPBE": [-0.08, 1.01, 2.0, 3.8, 5.1], "bonds_at_the_saddle": "C–O 1.73 Å", "log10_prefactor": 12.7}, {"step": "CH3CCC(CH3)O* → CH3CCCCH3* + O*", "times": "3", "rev-vdW-DF2": [0.17, 1.02, 2.2, 4.0, 5.3], "r²SCAN+rVV10": [0.12, 1.05, 1.9, 3.8, 5.1], "optB88-vdW": [0.08, 0.99, 2.5, 4.3, 5.5], "RPBE": [0.4, 1.26, -0.4, 1.9, 3.5], "bonds_at_the_saddle": "C–O 1.97 Å", "log10_prefactor": 13.0}, {"step": "CH3CCCCH3* → CH3CCCCH2* + H*", "times": "3", "rev-vdW-DF2": [-0.05, 0.73, 6.1, 7.3, 8.1], "r²SCAN+rVV10": [-0.15, 0.72, 6.2, 7.3, 8.1], "optB88-vdW": [0.05, 0.82, 5.1, 6.4, 7.4], "RPBE": [-0.06, 0.9, 4.2, 5.7, 6.7], "bonds_at_the_saddle": "C–H 1.62 Å", "log10_prefactor": 13.6}, {"step": "CH3CCCCH2* → CH3CC* + CH2C*", "times": "3", "rev-vdW-DF2": [0.27, 1.35, -0.5, 2.0, 3.7], "r²SCAN+rVV10": [0.26, 1.41, -1.1, 1.5, 3.3], "optB88-vdW": [0.25, 1.31, 0.0, 2.4, 4.0], "RPBE": [0.48, 1.46, -1.6, 1.1, 2.9], "bonds_at_the_saddle": "C–C 1.91 Å", "log10_prefactor": 13.9}, {"step": "CH3CC* → CH2CC* + H*", "times": "3", "rev-vdW-DF2": [0.47, 1.2, 1.8, 3.7, 5.1], "r²SCAN+rVV10": [0.4, 1.27, 1.1, 3.1, 4.6], "optB88-vdW": [0.57, 1.27, 1.1, 3.1, 4.6], "RPBE": [0.62, 1.29, 0.9, 3.0, 4.5], "bonds_at_the_saddle": "C–H 1.75 Å", "log10_prefactor": 14.3}, {"step": "CH2CC* → CHCC* + H*", "times": "3", "rev-vdW-DF2": [0.36, 1.1, 2.5, 4.3, 5.6], "r²SCAN+rVV10": [0.34, 1.14, 2.1, 4.0, 5.4], "optB88-vdW": [0.37, 1.13, 2.2, 4.1, 5.4], "RPBE": [0.51, 1.24, 1.1, 3.1, 4.6], "bonds_at_the_saddle": "C–H 1.72 Å", "log10_prefactor": 14.0}, {"step": "CH2C* → CHC* + H*", "times": "3", "rev-vdW-DF2": [-0.06, 0.96, 4.4, 6.0, 7.1], "r²SCAN+rVV10": [-0.22, 0.86, 5.6, 7.0, 7.9], "optB88-vdW": [0.02, 1.05, 3.5, 5.2, 6.4], "RPBE": [0.03, 1.05, 3.5, 5.2, 6.5], "bonds_at_the_saddle": "C–H 1.51 Å", "log10_prefactor": 14.5}, {"step": "CHC* → C2* + H*", "times": "3", "rev-vdW-DF2": [0.17, 1.2, 1.5, 3.6, 5.1], "r²SCAN+rVV10": [0.06, 1.19, 1.7, 3.7, 5.1], "optB88-vdW": [0.21, 1.26, 0.9, 3.1, 4.6], "RPBE": [0.25, 1.27, 0.8, 3.0, 4.6], "bonds_at_the_saddle": "C–H 1.57 Å", "log10_prefactor": 14.2}, {"step": "CHCC* + C2* → CCCHCC*", "times": "3", "rev-vdW-DF2": [-0.77, 1.09, 1.4, 3.4, 4.8], "r²SCAN+rVV10": [-0.61, 1.24, -0.2, 2.1, 3.7], "optB88-vdW": [-0.74, 1.13, 1.0, 3.1, 4.5], "RPBE": [-0.91, 1.1, 1.2, 3.3, 4.7], "bonds_at_the_saddle": "C–C 2.00 Å", "log10_prefactor": 13.0}, {"step": "Al* + H* → AlH*", "times": "18", "rev-vdW-DF2": [0.04, 0.39, 9.4, 10.1, 10.6], "r²SCAN+rVV10": [0.04, 0.41, 9.2, 9.9, 10.5], "optB88-vdW": [-0.04, 0.37, 9.5, 10.2, 10.7], "RPBE": [-0.12, 0.35, 9.7, 10.4, 10.9], "bonds_at_the_saddle": "Al–H 2.19 Å", "log10_prefactor": 13.5}, {"step": "Rh* → Rh(s)", "reaction_energy_eV": {"rev-vdW-DF2": -1.04, "r²SCAN+rVV10": -1.07, "optB88-vdW": -0.93, "RPBE": -0.76}}, {"step": "Rh(s) + Al* → RhAl(s)", "reaction_energy_eV": {"rev-vdW-DF2": -1.54, "r²SCAN+rVV10": -1.76, "optB88-vdW": -1.51, "RPBE": -1.76}}]}, {"dose": "AlH3(N(CH3)3)", "sum": "AlH3(N(CH3)3)(g) + 18 AlH* + 3 CCCHCC* + 6 O* → 19 Al* + N(CH3)3(g) + 3 CH2CCHCCH(g) + 6 H2O(g)", "steps": [{"step": "AlH3(N(CH3)3)(g) → AlH3(N(CH3)3)*", "rev-vdW-DF2": [-3.18, 0.0, 4.9, 4.9, 4.9], "r²SCAN+rVV10": [-3.62, 0.0, 4.9, 4.9, 4.9], "optB88-vdW": [-3.03, 0.0, 4.9, 4.9, 4.9], "RPBE": [-2.24, 0.0, 4.9, 4.9, 4.9]}, {"step": "AlH3(N(CH3)3)* → AlH2(N(CH3)3)* + H*", "rev-vdW-DF2": [-0.02, 0.06, 12.9, 13.0, 13.0], "r²SCAN+rVV10": [-0.01, 0.07, 12.9, 12.9, 13.0], "optB88-vdW": [0.0, 0.08, 12.7, 12.8, 12.9], "RPBE": [-0.02, 0.07, 12.9, 13.0, 13.0], "bonds_at_the_saddle": "Al–H 2.53 Å", "log10_prefactor": 13.5}, {"step": "AlH2(N(CH3)3)* → AlH2* + N(CH3)3*", "rev-vdW-DF2": [0.22, 0.81, 5.7, 7.1, 8.1], "r²SCAN+rVV10": [0.26, 0.9, 4.7, 6.3, 7.4], "optB88-vdW": [0.2, 0.79, 5.9, 7.2, 8.2], "RPBE": [0.39, 0.67, 7.1, 8.3, 9.1], "bonds_at_the_saddle": "Al–N 3.70 Å", "log10_prefactor": 14.2}, {"step": "N(CH3)3* → N(CH3)3(g)", "rev-vdW-DF2": [1.03, 1.03, 6.7, 8.4, 9.5], "r²SCAN+rVV10": [1.13, 1.13, 5.6, 7.5, 8.8], "optB88-vdW": [5.7, 7.6, 8.8], "RPBE": [0.12, 0.12, 13.0, 13.1, 13.1], "log10_prefactor": 17.4}, {"step": "AlH2* → AlH* + H*", "rev-vdW-DF2": [-0.07, 0.04, 13.0, 13.1, 13.1], "r²SCAN+rVV10": [-0.04, 0.05, 13.0, 13.0, 13.1], "optB88-vdW": [-0.05, 0.05, 13.0, 13.0, 13.1], "RPBE": [-0.04, 0.05, 13.0, 13.0, 13.1], "bonds_at_the_saddle": "Al–H 2.56 Å", "log10_prefactor": 13.4}, {"step": "AlH* → Al* + H*", "times": "19", "rev-vdW-DF2": [-0.04, 0.34, 9.8, 10.4, 10.8], "r²SCAN+rVV10": [-0.04, 0.37, 9.5, 10.2, 10.6], "optB88-vdW": [0.04, 0.42, 8.9, 9.7, 10.2], "RPBE": [0.12, 0.48, 8.3, 9.2, 9.8], "bonds_at_the_saddle": "Al–H 2.19 Å", "log10_prefactor": 13.4}, {"step": "CCCHCC* + H* → CHCCHCC*", "times": "3", "rev-vdW-DF2": [-0.28, 0.75, 5.0, 6.4, 7.4], "r²SCAN+rVV10": [-0.28, 0.8, 4.5, 6.0, 7.1], "optB88-vdW": [-0.24, 0.77, 4.8, 6.3, 7.3], "RPBE": [-0.32, 0.74, 5.1, 6.5, 7.5], "bonds_at_the_saddle": "C–H 1.58 Å", "log10_prefactor": 13.0}, {"step": "CHCCHCC* + H* → CH2CCHCC*", "times": "3", "rev-vdW-DF2": [0.06, 0.66, 5.9, 7.1, 8.0], "r²SCAN+rVV10": [0.23, 0.71, 5.3, 6.7, 7.6], "optB88-vdW": [-0.11, 0.66, 5.8, 7.1, 8.0], "RPBE": [0.02, 0.64, 6.0, 7.3, 8.2], "bonds_at_the_saddle": "C–H 1.63 Å", "log10_prefactor": 12.9}, {"step": "CH2CCHCC* + H* → CH2CCHCCH*", "times": "3", "rev-vdW-DF2": [-0.51, 0.66, 6.0, 7.2, 8.1], "r²SCAN+rVV10": [-0.54, 0.7, 5.5, 6.9, 7.8], "optB88-vdW": [-0.49, 0.66, 6.0, 7.2, 8.1], "RPBE": [-0.56, 0.65, 6.1, 7.3, 8.2], "bonds_at_the_saddle": "C–H 1.61 Å", "log10_prefactor": 13.1}, {"step": "CH2CCHCCH* → CH2CCHCCH(g)", "times": "3", "rev-vdW-DF2": [3.31, 3.31, -14.7, -8.6, -4.4], "r²SCAN+rVV10": [3.69, 3.69, -18.7, -11.9, -7.2], "optB88-vdW": [3.11, 3.11, -12.5, -6.8, -2.9], "RPBE": [1.88, 1.88, 0.5, 3.9, 6.3], "log10_prefactor": 20.5}, {"step": "H* + O* → OH*", "times": "6", "rev-vdW-DF2": [0.38, 1.21, 0.5, 2.8, 4.3], "r²SCAN+rVV10": [0.43, 1.32, -0.6, 1.8, 3.5], "optB88-vdW": [0.4, 1.25, 0.2, 2.5, 4.1], "RPBE": [0.31, 1.19, 0.8, 3.0, 4.5], "bonds_at_the_saddle": "O–H 1.29 Å", "log10_prefactor": 13.4}, {"step": "OH* + H* → H2O*", "times": "6", "rev-vdW-DF2": [0.64, 1.16, 1.1, 3.3, 4.8], "r²SCAN+rVV10": [0.76, 1.33, -0.7, 1.8, 3.5], "optB88-vdW": [0.64, 1.16, 1.2, 3.3, 4.8], "RPBE": [0.38, 1.0, 2.9, 4.7, 6.0], "bonds_at_the_saddle": "O–H 1.39 Å", "log10_prefactor": 13.5}, {"step": "H2O* → H2O(g)", "times": "6", "rev-vdW-DF2": [0.53, 0.53, 10.1, 10.9, 11.4], "r²SCAN+rVV10": [0.6, 0.6, 9.4, 10.3, 10.9], "optB88-vdW": [0.55, 0.55, 9.9, 10.7, 11.3], "RPBE": [0.17, 0.17, 13.0, 13.1, 13.1], "log10_prefactor": 15.5}]}]}, "competing_reactions": {"fastest_steps_of_each_reactant_and_ligand": {"Rh(acac)3*": [{"step": "Rh(acac)3* → Rh(acac)3(g)", "rev-vdW-DF2": [1.55, 1.55, 5.8, 8.8, 10.8], "r²SCAN+rVV10": [2.05, 2.05, 0.5, 4.4, 7.1], "optB88-vdW": [1.6, 1.6, 5.3, 8.3, 10.4], "RPBE": [-1.96, 0.0, 13.0, 13.1, 13.1], "log10_prefactor": 22.4}, {"step": "Rh(acac)3* + H* → Rh(acac)2* + Hacac*", "note": "Its top is the highest of several saddles.", "rev-vdW-DF2": [-1.74, 1.06, 2.9, 4.9, 6.3], "r²SCAN+rVV10": [-1.48, 1.1, 2.6, 4.6, 6.1], "optB88-vdW": [-1.82, 0.95, 4.1, 5.9, 7.1], "RPBE": [-1.32, 0.77, 6.0, 7.5, 8.5], "bonds_at_the_saddle": "Rh–O 2.33 Å, O–H 2.55 Å", "log10_prefactor": 14.3}, {"step": "Rh(acac)3* → Rh(acac)2* + acac*", "values": "as above"}], "AlH3(N(CH3)3)*": [{"step": "AlH3(N(CH3)3)* → AlH2(N(CH3)3)* + H*", "values": "as above"}, {"step": "AlH3(N(CH3)3)* → AlH3* + N(CH3)3*", "rev-vdW-DF2": [0.31, 0.9, 5.1, 6.7, 7.8], "r²SCAN+rVV10": [0.36, 0.99, 4.2, 5.9, 7.1], "optB88-vdW": [0.31, 0.89, 5.2, 6.8, 7.9], "RPBE": [0.46, 0.81, 6.0, 7.4, 8.4], "bonds_at_the_saddle": "Al–N 3.93 Å", "log10_prefactor": 14.6}, {"step": "AlH3(N(CH3)3)* → AlH3(N(CH3)3)(g)", "rev-vdW-DF2": [3.18, 3.18, -16.0, -10.3, -6.3], "r²SCAN+rVV10": [3.62, 3.62, -20.8, -14.2, -9.6], "optB88-vdW": [3.03, 3.03, -14.4, -9.0, -5.2], "RPBE": [2.24, 2.24, -6.0, -2.0, 0.8], "log10_prefactor": 17.7}], "acac*": [{"step": "acac* → CH3C(O)CC(CH3)O* + H*", "values": "as above"}, {"step": "acac* → CH3CCHC(CH3)O* + O*", "rev-vdW-DF2": [-0.1, 0.39, 9.0, 9.7, 10.1], "r²SCAN+rVV10": [-0.17, 0.42, 8.7, 9.4, 9.9], "optB88-vdW": [-0.17, 0.31, 9.9, 10.4, 10.7], "RPBE": [-0.15, 0.47, 8.2, 9.0, 9.5], "bonds_at_the_saddle": "C–O 1.95 Å", "log10_prefactor": 13.1}, {"step": "acac* → CH3C(CH)O* + CH3CO*", "rev-vdW-DF2": [0.08, 0.65, 6.8, 8.0, 8.8], "r²SCAN+rVV10": [-0.03, 0.63, 7.0, 8.2, 9.0], "optB88-vdW": [0.06, 0.62, 7.2, 8.3, 9.0], "RPBE": [-0.17, 0.47, 8.7, 9.5, 10.1], "bonds_at_the_saddle": "C–C 2.08 Å", "log10_prefactor": 13.7}], "N(CH3)3*": [{"step": "N(CH3)3* → N(CH3)3(g)", "values": "as above"}, {"step": "N(CH3)3* → CH3N(CH2)CH3* + H*", "rev-vdW-DF2": [-0.01, 0.79, 5.5, 6.7, 7.6], "r²SCAN+rVV10": [-0.11, 0.76, 5.9, 7.1, 7.9], "optB88-vdW": [0.11, 0.93, 4.0, 5.5, 6.5], "RPBE": [0.23, 0.99, 3.4, 5.0, 6.1], "bonds_at_the_saddle": "C–H 1.53 Å", "log10_prefactor": 13.7}]}, "the_precursor_alone": {"about": "One dose and purge of the precursor on the clean face at 400 °C, in rev-vdW-DF2's simulation.", "gases_given_off_less_taken_up_per_nm2": {"H2(g)": 2.7, "Rh(acac)3(g)": -0.28, "CO(g)": 0.0086}, "left_on_each_nm2": {"O*": 1.7, "C2*": 0.98, "CCCHCC*": 0.44, "Rh*": 0.19}, "one_of_its_routes": "Rh(acac)3(g) → Rh* + 3 CCCHCC* + 9 H2(g) + 6 O*", "steps": [{"step": "Rh(acac)3(g) → Rh(acac)3*", "values": "as above"}, {"step": "Rh(acac)3* → Rh(acac)2* + acac*", "values": "as above"}, {"step": "Rh(acac)2* → Rh(CH3C(O)CC(CH3)O)(acac)* + H*", "values": "as above"}, {"step": "Rh(CH3C(O)CC(CH3)O)(acac)* → Rh(acac)* + CH3C(O)CC(CH3)O*", "values": "as above"}, {"step": "Rh(acac)* → Rh(CH3C(O)CC(CH3)O)* + H*", "values": "as above"}, {"step": "Rh(CH3C(O)CC(CH3)O)* → Rh* + CH3C(O)CC(CH3)O*", "values": "as above"}, {"step": "acac* → CH3C(O)CC(CH3)O* + H*", "values": "as above"}, {"step": "CH3C(O)CC(CH3)O* → CH3CCC(CH3)O* + O*", "times": "3", "values": "as above"}, {"step": "CH3CCC(CH3)O* → CH3CCCCH3* + O*", "times": "3", "values": "as above"}, {"step": "CH3CCCCH3* → CH3CCCCH2* + H*", "times": "3", "values": "as above"}, {"step": "CH3CCCCH2* → CH3CC* + CH2C*", "times": "3", "values": "as above"}, {"step": "CH3CC* → CH2CC* + H*", "times": "3", "values": "as above"}, {"step": "CH2CC* → CHCC* + H*", "times": "3", "values": "as above"}, {"step": "CH2C* → CHC* + H*", "times": "3", "values": "as above"}, {"step": "CHC* → C2* + H*", "times": "3", "values": "as above"}, {"step": "CHCC* + C2* → CCCHCC*", "times": "3", "values": "as above"}, {"step": "2 H* → H2*", "times": "9", "rev-vdW-DF2": [0.47, 0.48, 7.8, 8.9, 9.7], "r²SCAN+rVV10": [0.49, 0.49, 7.6, 8.8, 9.6], "optB88-vdW": [0.45, 0.48, 8.0, 9.1, 9.9], "RPBE": [0.43, 0.45, 8.3, 9.3, 10.0], "bonds_at_the_saddle": "H–H 1.18 Å", "log10_prefactor": 13.2}, {"step": "H2* → H2(g)", "times": "9", "rev-vdW-DF2": [0.52, 0.52, 9.4, 10.3, 10.9], "r²SCAN+rVV10": [0.71, 0.71, 7.3, 8.5, 9.4], "optB88-vdW": [0.41, 0.41, 10.5, 11.2, 11.6], "RPBE": [0.3, 0.3, 11.7, 12.1, 12.5], "log10_prefactor": 14.8}]}, "by_thermodynamics": {"about": "Each reactant's most favourable overall reaction by itself or with the film, whatever its rate, among the calculated solids and this network's gases, by rev-vdW-DF2's free energy at 300 °C.", "Rh(acac)3": {"reaction": "4 RhAl(s) + Rh(acac)3(g) → 2 Al2O3(s) + 5 Rh(s) + 39/4 C(s) + 21/4 CH4(g)", "electronic energy, and free energy at 200, 300 and 400 °C with each gas at 1 bar, in eV": {"rev-vdW-DF2": [-16.1, -18.18, -18.53, -18.85], "r²SCAN+rVV10": [-16.88, -18.96, -19.31, -19.63], "optB88-vdW": [-17.18, -19.26, -19.6, -19.93], "RPBE": [-12.14, -14.22, -14.56, -14.89]}, "agreement": "The functionals agree on the sign at 300 °C, where they differ by up to 5.04 eV, or 28% of its mean size."}, "AlH3(N(CH3)3)": {"reaction": "AlH3(N(CH3)3)(g) → AlN(s) + 3 CH4(g)", "electronic energy, and free energy at 200, 300 and 400 °C with each gas at 1 bar, in eV": {"rev-vdW-DF2": [-4.87, -5.97, -6.21, -6.44], "r²SCAN+rVV10": [-5.29, -6.39, -6.63, -6.86], "optB88-vdW": [-4.94, -6.04, -6.27, -6.5], "RPBE": [-4.98, -6.09, -6.32, -6.55]}, "agreement": "The functionals agree on the sign at 300 °C, where they differ by up to 0.42 eV, or 7% of its mean size."}}, "decomposition_in_the_gas": {"method": "Single points in Gaussian bases in our DFT code, on PBE0-D3(BJ) structures, for the single steps that a search with the learned potential OrbMol-v2 found likeliest. Saddles have transition-state theory's rates, and bonds that break without one a ceiling, from rejoining at every collision. The rates are for 10 Pa of the vapour in 100 Pa of N2, and are forward ones alone, so less is lost where the products rejoin. Surfaces, chains and routes of several steps aren't counted, and can be far faster. Against 5 measured rates of silanes' and aluminium alkyls' eliminations at high pressure, the rates were off by a mean factor of 18.1 in ωB97M-V, 19.8 in PBE0-D3(BJ) and 86.0 in r²SCAN-D4. As free-energy barriers, in ωB97M-V, 8 differences between them of over 0.2 eV (0.68 on average) were 29% off, and 100% had the right sign. So ωB97M-V missed our pass mark (tenfold, with differences under 50% off and 85% right in sign). No transition metal's rate was checked, nor the slowing at low pressure. These rates aren't in the simulation.", "Rh(acac)3": {"fastest_at_400_°C": "Rh(acac)3 → Rh(acac)2 + acac", "log10 of a ceiling on the calculated channels' forward rate per second at 200, 300 and 400 °C": {"ωB97M-V": [-8.3, -3.0, 0.8], "PBE0-D3(BJ)": [-8.3, -2.9, 0.8], "r²SCAN-D4": [-11.1, -5.8, -1.7], "ωB97M(2)": [-11.8, -5.9, -1.7]}}, "AlH3(N(CH3)3)": {"fastest_at_400_°C": "AlH3(N(CH3)3) → AlH3 + N(CH3)3", "log10 of a ceiling on the calculated channels' forward rate per second at 200, 300 and 400 °C": {"ωB97M-V": [2.3, 4.2, 5.3], "PBE0-D3(BJ)": [2.3, 4.2, 5.3], "r²SCAN-D4": [2.0, 4.1, 5.2], "ωB97M(2)": [2.2, 4.2, 5.3], "CCSD(T)": [2.1, 4.1, 5.3]}}}}, "simulated_growth": {"about": "Simulated every 25 °C. Growth is the metal's atoms a nm² in the last cycle, and counts from 0.15. It's unlimited, as in chemical vapour deposition, if it's over 30 or if a dose of the precursor by itself still deposits over a quarter as much after 200 to 1,900 s of it, on the shared steps, which lack any traps or routes that this cycle's add. That deposit may then still be changing, by tenfold or more. What one reactant deposits otherwise is named at about that share, and etching is a net loss of the metal. Such rates assume an endless supply of gas. Self-limited growth needn't be saturated, since the cycle may clear the residues that stop a reactant by itself. A window is where growth is self-limited, the metal's share of the deposit is within 9 at.% of the film's, the precursor doesn't go on depositing with its residues, and no foreign solid is named. One is named only if it's favoured at the end of every dose (in unlimited growth, of the precursor's), among the elements and the incomplete set of compounds, nearly all binary, that were calculated. The face also has to hold over one atom a nm² of each of its foreign elements, even if only in whole ligands, so a solid may be favoured within a window too. Of several, the one that gains most for each of its atoms is named, though another may be more stable. All four functionals put every checked deposition from a halide, a carbonyl or RuO4 too far uphill, by about half of its enthalpy's mean size, so a lack of growth, or etching, may be false even where they agree.", "doubt": "The precursor's carbon has no sink in the model's main runs, so any that stays shuts the face, and limits the growth by assumption. A lack of deposition by the precursor alone, or a window's upper end, is therefore no sign that it's stable. In the other limit, if its carbon can also become graphite with no barrier, which may be too easy, the precursor alone still stops up to 650 °C in rev-vdW-DF2. Other residues, or fragments that don't reach bare C, can still shut the face, so that is no sign of stability either.", "rev-vdW-DF2": {"outcomes": {"50 °C": "no growth of RhAl, with solid Al2O3 favoured; the co-reactant by itself, from the clean face, goes on depositing its own metal", "75 to 300 °C": "the cycles deposit an excess of the co-reactant's metal, with solid Al2O3 favoured; the co-reactant by itself, from the clean face, goes on depositing its own metal", "325 to 650 °C": "the cycles deposit an excess of the co-reactant's metal, with solid C favoured; the co-reactant by itself, from the clean face, goes on depositing its own metal"}, "°C": [100, 150, 200, 250, 300, 350, 400], "Rh in a cycle": [0, 0, 0, 0, 0, 0, 0], "Al in a cycle": [24, 970, 18000, 190000, 1400000, 7000000, 11000000], "Rh from the precursor alone, with no sink for its carbon": [0, 0, 0, 0, 0, 0, 0], "Rh from the precursor alone, if its residues can form solids, and its carbon graphite, with no barrier": [0, 0, 0, 0, 0, 0, 0], "atoms from AlH3(N(CH3)3) alone, in one dose after a long exposure of the clean face": [24, 970, 18000, 190000, 1400000, 7000000, 11000000], "still_changing_in_the_last_cycle": "50 °C", "C left in broken ligands by its first dose": [6.0, 6.1, 5.4, 5.1, 4.8, 4.5, 4.2], "at_50_°C_where_the_cycles_give_no_growth": {"left_on_each_nm2": {"Al*": 16, "Al(N(CH3)3)*": 3.4, "CH3N(C)CH3*": 1.0, "O*": 0.88}, "most_limiting_step": "The face is still slowly filling with C and O, of which the doses remove less than they bring."}}, "r²SCAN+rVV10": {"outcomes": {"50 to 75 °C": "no growth of RhAl, with solid C favoured", "100 °C": "no growth of RhAl, with solid Al2O3 favoured", "125 °C": "no growth of RhAl, with solid Al2O3 favoured; the co-reactant by itself, from the clean face, goes on depositing its own metal", "150 to 475 °C": "the cycles deposit an excess of the co-reactant's metal, with solid Al2O3 favoured; the co-reactant by itself, from the clean face, goes on depositing its own metal", "500 to 525 °C": "the cycles deposit an excess of the co-reactant's metal, with solid C favoured; the co-reactant by itself, from the clean face, goes on depositing its own metal", "550 °C": "the cycles deposit an excess of the co-reactant's metal, off the film's composition, with solid C favoured; the co-reactant by itself, from the clean face, goes on depositing its own metal", "575 to 650 °C": "the cycles deposit an excess of the co-reactant's metal, with solid C favoured; the co-reactant by itself, from the clean face, goes on depositing its own metal"}, "°C": [100, 150, 200, 250, 300, 350, 400], "Rh in a cycle": [0, 0, 0, 0, 0, 0, 0], "Al in a cycle": [0, 2.0, 53, 970, 11000, 82000, 470000], "Rh from the precursor alone, with no sink for its carbon": [0, 0, 0, 0, 0, 0, 0], "Rh from the precursor alone, if its residues can form solids, and its carbon graphite, with no barrier": [0, 0, 0, 0, 0, 0, 0], "atoms from AlH3(N(CH3)3) alone, in one dose after a long exposure of the clean face": [0, 1.8, 53, 970, 11000, 82000, 470000], "still_changing_in_the_last_cycle": "125 °C", "C left in broken ligands by its first dose": [4.4, 8.4, 8.1, 6.8, 6.1, 5.3, 4.9], "at_125_°C_where_the_cycles_give_no_growth": {"left_on_each_nm2": {"Al*": 16, "O*": 3.4, "Al(N(CH3)3)*": 3.4, "CH3CCCCH2*": 1.6}, "most_limiting_step": "The face is still slowly filling with C and O, of which the doses remove less than they bring."}}, "optB88-vdW": {"outcomes": {"50 to 450 °C": "the cycles deposit an excess of the co-reactant's metal, with solid Al2O3 favoured; the co-reactant by itself, from the clean face, goes on depositing its own metal", "475 °C": "the cycles deposit an excess of the co-reactant's metal, off the film's composition, with solid C favoured; the co-reactant by itself, from the clean face, goes on depositing its own metal", "500 to 650 °C": "the cycles deposit an excess of the co-reactant's metal, with solid C favoured; the co-reactant by itself, from the clean face, goes on depositing its own metal"}, "°C": [100, 150, 200, 250, 300, 350, 400], "Rh in a cycle": [0, 0, 0, 0, 0, 0.0051, 0.023], "Al in a cycle": [120, 4000, 65000, 610000, 3900000, 11000000, 11000000], "Rh from the precursor alone, with no sink for its carbon": [0, 0, 0, 0, 0, 0, 0], "Rh from the precursor alone, if its residues can form solids, and its carbon graphite, with no barrier": [0, 0, 0, 0, 0, 0, 0], "atoms from AlH3(N(CH3)3) alone, in one dose after a long exposure of the clean face": [120, 4000, 65000, 610000, 3900000, 11000000, 11000000], "C left in broken ligands by its first dose": [8.5, 7.8, 6.3, 6.3, 6.0, 5.7, 5.3]}, "RPBE": {"outcomes": {"50 °C": "no growth of RhAl; the co-reactant by itself, from the clean face, goes on depositing its own metal", "75 to 100 °C": "the cycles deposit an excess of the co-reactant's metal; the co-reactant by itself, from the clean face, goes on depositing its own metal", "125 to 150 °C": "the cycles deposit an excess of the co-reactant's metal, with solid C favoured; the co-reactant by itself, from the clean face, goes on depositing its own metal", "175 to 275 °C": "the cycles deposit an excess of the co-reactant's metal; the co-reactant by itself, from the clean face, goes on depositing its own metal", "300 to 475 °C": "the cycles deposit an excess of the co-reactant's metal, with solid C favoured; the co-reactant by itself, from the clean face, goes on depositing its own metal", "500 to 650 °C": "the cycles deposit an excess of the co-reactant's metal; the co-reactant by itself, from the clean face, goes on depositing its own metal"}, "°C": [100, 150, 200, 250, 300, 350, 400], "Rh in a cycle": [0, 0, 0, 0, 0, 0, 0], "Al in a cycle": [26, 1000, 19000, 200000, 1400000, 7100000, 11000000], "Rh from the precursor alone, with no sink for its carbon": [0, 0, 0, 0, 0, 0, 0], "Rh from the precursor alone, if its residues can form solids, and its carbon graphite, with no barrier": [0, 0, 0, 0, 0, 0, 0], "atoms from AlH3(N(CH3)3) alone, in one dose after a long exposure of the clean face": [26, 1000, 19000, 200000, 1400000, 7100000, 11000000], "still_changing_in_the_last_cycle": "50 °C", "C left in broken ligands by its first dose": [0, 0, 0, 0, 0, 0, 0], "at_50_°C_where_the_cycles_give_no_growth": {"left_on_each_nm2": {"Al*": 16, "Al(N(CH3)3)*": 3.4}}}, "rev-vdW-DF2, if every adsorbate crowds every other": {"50 to 75 °C": "the cycles deposit an excess of the co-reactant's metal; the co-reactant by itself, from the clean face, goes on depositing its own metal", "100 °C": "the cycles deposit an excess of the co-reactant's metal, with solid Al2O3 favoured; the co-reactant by itself, from the clean face, goes on depositing its own metal", "125 to 650 °C": "the cycles deposit an excess of the co-reactant's metal; the co-reactant by itself, from the clean face, goes on depositing its own metal"}}, "one_simulated_cycle": {"about": "Cycle 57 of rev-vdW-DF2's simulation at 400 °C, on each nm². Only the largest amounts are given.", "doses": [{"dose": "Rh(acac)3", "gases_given_off_less_taken_up": {"H2(g)": 1.4, "HCN(g)": 0.45}, "left_after_its_purge": {"Al*": 16, "AlH*": 2.1, "CCCHCC*": 1.4, "C2*": 0.92, "CH3N(C)CH3*": 0.13}, "change_in_solids": {"Al(s)": 0.7}}, {"dose": "AlH3(N(CH3)3)", "gases_given_off_less_taken_up": {"H2(g)": 16000000, "AlH3(N(CH3)3)(g)": -11000000, "N(CH3)3(g)": 11000000, "CH4(g)": 33, "HCN(g)": 17, "C2H4(g)": 1.1, "CH3NCH2(g)": 0.94}, "left_after_its_purge": {"Al*": 16, "AlH*": 2.8, "CCCHCC*": 1.4, "C2*": 0.6, "CH3N(C)CH3*": 0.57, "CN*": 0.062}, "change_in_solids": {"Al(s)": 11000000}}]}, "simulated_window_up_to_400_°C": {"rev-vdW-DF2": "none", "r²SCAN+rVV10": "none", "optB88-vdW": "none", "RPBE": "none", "agreement": "No functional has one.", "rev-vdW-DF2, if every adsorbate crowds every other": "none"}}